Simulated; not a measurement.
{"formula": "Ca3V2O8", "space_group": "C2/m", "property": "electronic permittivity and Born charges", "method": {"name": "HSE06 perturbation theory, with the ions held, on the structure from r²SCAN", "program": "dft", "known_error": "In our tests of HSE06 on 19 crystals without moments, the electronic permittivity was typically 2% from the measured one, and at worst 35% too low."}, "notes": ["The indices and the reflectance, at normal incidence, hold well below the gap and above the vibrations, and the polarisability is by Clausius and Mossotti's relation. A single permittivity is a mean over directions, and the single index and the reflectance follow from the mean electronic permittivity. The principal indices are listed lowest first, and the birefringence is their spread.", "Tensors have x along a and y in the plane of a and b, and a Born tensor is that of the atom at its site's listed position, with a row for each direction of the field. An element's sites are numbered in the structure's order.", "The remaining notes are on the crystal's structure and ground state.", "In our tests on thirteen oxides of pentavalent V, the gap in r²SCAN was from 13% narrower than the measured one to 30% wider, and more often wider."], "caution": "Some of these results are doubtful; see the notes after them.", "values": {"electronic_permittivity": 3.5, "refractive_index": 1.87, "principal_refractive_indices": [1.836, 1.883, 1.893], "birefringence": 0.057, "reflectance_below_the_gap": 0.092, "electronic_polarisability_Å3_per_formula_unit": 18.2, "electronic_permittivity_tensor": [[3.38, 0, -0.04], [0, 3.58, 0], [-0.04, 0, 3.53]], "born_charges_e": [{"site": "Ca1", "mean": 2.57, "tensor": [[2.82, 0, -0.18], [0, 2.85, 0], [-0.09, 0, 2.05]]}, {"site": "Ca2", "mean": 2.86, "tensor": [[2.46, 0, 0], [0, 2.67, 0], [-0.01, 0, 3.46]]}, {"site": "V", "mean": 3.65, "tensor": [[3.44, 0, -0.06], [0, 3.86, 0], [-0.09, 0, 3.65]]}, {"site": "O1", "mean": -2.0, "tensor": [[-3.15, 0, 0.75], [0, -1.21, 0], [0.75, 0, -1.64]]}, {"site": "O2", "mean": -1.78, "tensor": [[-0.98, 0, -0.06], [0, -0.98, 0], [-0.12, 0, -3.38]]}, {"site": "O3", "mean": -2.01, "tensor": [[-1.59, 0.84, -0.27], [0.86, -2.88, 0.56], [-0.24, 0.59, -1.56]]}]}, "measured": ["Measured on Ca3(VO4)2 (R3c): refractive index 1.89 (single crystal)."], "structure": {"cell": {"a": 9.819, "b": 5.498, "c": 6.838, "beta": 114.37}, "sites": [["Ca", "2a", 0, 0, 0], ["Ca", "4i", 0.1763, 0, 0.5851], ["V", "4i", 0.3943, 0, 0.2079], ["O", "4i", 0.2577, 0, 0.3055], ["O", "4i", 0.3177, 0, 0.9387], ["O", "8j", -0.0013, 0.2407, 0.2947]], "relaxed_in": "r²SCAN", "starting_structure": "a calculated one from the Materials Project"}, "ground_state": {"method": "r²SCAN", "program": "dft", "energy_above_hull_meV_per_atom": 0, "magnetic_order": "none"}, "notes_on_the_results": {"notes": ["The structure's stability wasn't tested in HSE06. In r²SCAN a vibration at Γ is imaginary, at 54i cm⁻¹."]}, "run_times": {"this_property": ["HSE06 single point (13 atoms, 16 k-points): 21 s on 16 vCPUs (Intel Xeon).", "HSE06 DFPT permittivity and Born charges with their ground state (13 atoms, 16 k-points): 3.0 min on 16 vCPUs (AMD EPYC).", "Together these used 54 vCPU-minutes."]}}